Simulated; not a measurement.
{"formula": "TaNiP2", "space_group": "Pnma", "property": "plasma frequency and Fermi velocity", "method": {"name": "r²SCAN", "program": "The DFT code and BoltzTraP2 26.3.1", "known_error": "In our tests on 28 metals, its plasma frequencies missed the measured ones by 13% in the median and were mostly too high, most of all in the magnets Fe and FeSn, at 1.7 and 2.6 times the measured."}, "notes": ["BoltzTraP2 interpolated the bands from 1134 irreducible k-points. The sums over the Fermi surface are at 300 K, without spin–orbit coupling. The plasma frequency is Drude's, unscreened. All electrons are taken to have one mean free path λ, which isn't calculated. Correlations that make electrons heavier are left out."], "structure": {"cell": {"a": 5.401, "b": 3.327, "c": 12.148}, "sites": [["Ta", "4c", 0.0136, 0.25, 0.1702], ["Ni", "4c", 0.0207, 0.25, 0.414], ["P", "4c", 0.1397, 0.25, 0.6904], ["P", "4c", 0.1934, 0.25, 0.9642]], "relaxed_in": "r²SCAN", "starting_structure": "a calculated one from the Materials Project"}, "values": {"plasma_frequency_eV": 2.86, "rms_fermi_velocity_1e5_m_per_s": 4.07, "resistivity_times_mean_free_path_1e-16_ohm_m2": 26.0, "lowest_plasma_frequency_eV": 2.39, "highest_plasma_frequency_eV": 3.22, "resistivity_times_mean_free_path_along_best_axis_1e-16_ohm_m2": 21.8, "resistivity_times_mean_free_path_along_worst_axis_1e-16_ohm_m2": 35.2}, "ground_state": {"method": "r²SCAN", "program": "dft", "energy_above_hull_meV_per_atom": 8, "magnetic_order": "none"}, "notes_on_the_results": {"notes": ["The plasma frequency is 3.22 eV along a, 2.92 along b and 2.39 along c, with a root mean square of 2.86.", "The resistivity times λ is 21.8 × 10⁻¹⁶ Ω m² along a, 24.4 along b and 35.2 along c, with a harmonic mean of 26.0."]}, "run_times": {"this_property": ["r²SCAN single point with band energies, 8 runs (16 atoms, 216 k-points): from 12 s (bands at 72 k-points) to 24 s (bands at 567 k-points) on 16 vCPUs (AMD EPYC), summing to 2.7 min.", "BoltzTraP2, band interpolation and Boltzmann transport, 4 runs (16 atoms): from 3 s (6 bands, 72 irreducible k-points) to 9 s (7 bands, 1,134 irreducible k-points) on 4 vCPUs (AMD EPYC), summing to 20 s.", "Together these used 45 vCPU-minutes."]}}